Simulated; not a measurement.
{"material": "amorphous SiO₂/largely crystalline HfO₂ with an oxide layer of 50% Lu and 50% Mg", "family": "dipole layers between amorphous silica and largely crystalline hafnia", "design": {"dopant": "Mg", "codopant": "Lu", "share": 50}, "added_cations_1e14_per_cm2": {"Lu": 3.63, "Mg": 3.63}, "method": "Learned potentials made this structure. NEP89 quenched the two films, and PET-MAD relaxed them, and then, with every mass set to 25 u, melted the middle of the stack at 5000 K, held it at 3200 K for 4.5 ps, cooled it to 1400 K in 9 ps and then to 100 K, and relaxed it. r²SCAN at 500 eV (PAW, Γ point, dipole correction) then relaxed it for up to 12 steps, towards 0.12 eV/Å. Atoms tagged 0 stayed where the potentials put them, and those tagged 2 moved as one body. The undoped stacks' and crystalline oxides' values were calculated beforehand in the DFT code, with the same PAW files. A threshold shift is the vacuum step of a blank, which is the same stack with a layer of HfO₂, less this stack's.", "check_against_measurements": "This method missed its check: for six elements, differences between mean shifts were 0.32 V off, where 0.25 was allowed and predicting no change gives 0.44. That supports a large change's direction, and not its size. The other quantities are unchecked. No measured shift was compared for Lu.", "limits": "There is no silicon channel, gate metal or fixed charge, and the layer was put at the interface by hand. The potentials have no explicit long-range electrostatics. PET-MAD's energies favour large dipoles more than r²SCAN's do, so it probably exaggerates differences between layers. The slab's free faces can set its gap. The melt's height is fixed by an assumed volume for each oxide, which the added thickness mostly repeats.", "note": "This is one small glass. Its step scatters from glass to glass by 0.6 to 1.2 V, depending on the layer, so only the mean of many is a prediction. A state's shares are as the DFT code divides it among the atoms, and another division would give other shares.", "zero_of_the_shifts": "The blank only adds HfO₂ to HfO₂, which should shift nothing, yet its vacuum step lies 0.26 ± 0.05 V from that of the stack with no layer, for an unknown cause. So the zero of these shifts is unsure by about that much, and those from the blank were mostly more negative than the measured ones.", "threshold_shift_of_all_cells_V": {"mean": -0.289, "standard_error": 0.077, "cells": 128, "mean_from_the_stack_with_no_layer": -0.025}, "r2SCAN": {"vacuum_step_hafnia_less_silica_eV": -1.173, "slab_gap_eV": 3.954, "highest_filled_state_shares": {"O": 0.9, "Si": 0.03, "Hf": 0.0, "Mg": 0.0, "Lu": 0.07}, "lowest_empty_state_shares": {"O": 0.4, "Si": 0.0, "Hf": 0.59, "Mg": 0.0, "Lu": 0.0}, "threshold_shift_V": -0.117, "largest_force_left_eV_per_angstrom": 0.058, "dopants": {"Lu": {"effective_coordination_number": 4.64, "oxygen_bond_angstrom": 2.163, "share_of_its_oxygens_on_Si": 0.68, "share_of_its_oxygens_on_Hf": 0.42}, "Mg": {"effective_coordination_number": 3.82, "oxygen_bond_angstrom": 2.008, "share_of_its_oxygens_on_Si": 0.69, "share_of_its_oxygens_on_Hf": 0.31}}, "Si_O_Si_bridges": 37, "oxygens_on_one_Si": 22, "O_O_bonds": 0}, "structure_from_the_learned_potentials": {"cell_angstrom": [10.5, 10.5, 28.0], "elements": "O O O Si O Si Si Si Si O O O Si O O Si O O Si O Si O O Si O Si O Si O Si O O O O O Si O O Si O Si O O O O O O Si O O O O O O O Si O Si Si Si Si O Si O O O O O Si O O O O Hf O Hf Hf O O O O O O O O O Hf Hf O O O Hf O Hf O O O O Hf O Hf O O O Hf O Hf Hf O O O O Hf Hf Hf O Hf Hf O Hf O O O Hf Hf Hf O O O Hf O Hf O O O O O O O O Hf O O O Mg O O Lu O Mg Lu O O Mg O Mg O O Lu O Lu O", "tags": "101001111001011111000011000010001111110101010010000100011110101101010100221221221222211121211122222122112111212212211112111122121221112121111222111111111111111111", "positions_angstrom": [[3.083, 6.183, 18.101], [8.64, 5.703, 7.338], [2.45, 9.882, 8.886], [5.654, 4.928, 6.528], [6.681, 10.021, 8.638], [6.087, 1.015, 8.93], [3.128, 4.524, 18.154], [2.454, 7.413, 14.242], [1.449, 4.708, 8.997], [6.353, 4.644, 7.975], [8.553, 8.902, 7.22], [9.755, 4.286, 12.224], [1.719, 0.686, 8.319], [7.938, 10.347, 13.181], [7.178, 3.89, 12.497], [9.829, 7.974, 10.564], [4.675, 1.044, 9.755], [2.121, 4.148, 12.469], [2.967, 1.622, 5.75], [2.766, 3.223, 5.439], [8.082, 9.222, 8.717], [2.188, 3.916, 7.808], [8.427, 7.909, 9.671], [3.296, 4.592, 11.44], [8.873, 7.211, 5.191], [7.969, 4.474, 8.185], [9.904, 9.843, 5.179], [2.728, 4.519, 6.393], [10.01, 6.376, 10.972], [0.227, 0.651, 5.72], [0.451, 7.987, 6.561], [4.494, 1.259, 5.257], [10.323, 10.1, 14.317], [9.136, 10.227, 9.401], [5.616, 3.532, 14.592], [2.292, 8.337, 9.197], [1.206, 1.632, 9.479], [4.263, 5.846, 11.821], [8.563, 2.838, 5.797], [4.31, 3.331, 11.059], [8.208, 5.837, 5.767], [7.195, 1.953, 9.674], [2.876, 1.287, 7.344], [8.659, 8.162, 14.576], [8.455, 3.114, 7.411], [5.592, 3.574, 5.663], [2.552, 5.064, 10.082], [9.53, 8.482, 6.007], [0.432, 0.506, 7.336], [6.58, 5.996, 5.72], [1.726, 0.815, 5.058], [0.149, 4.029, 9.73], [4.114, 5.325, 6.654], [0.811, 6.047, 8.347], [7.326, 1.817, 5.382], [6.846, 4.471, 13.943], [2.928, 1.142, 11.931], [4.24, 1.618, 11.233], [4.086, 7.498, 11.652], [1.43, 6.865, 7.095], [9.174, 9.34, 13.453], [1.761, 5.754, 5.944], [9.607, 4.841, 10.733], [8.242, 4.533, 9.809], [8.563, 4.352, 5.112], [2.995, 7.888, 12.802], [5.712, 1.647, 7.496], [3.35, 7.771, 10.239], [5.797, 2.002, 5.925], [0.746, 8.264, 9.806], [2.737, 7.598, 7.725], [9.898, 2.016, 5.416], [8.295, 2.935, 21.129], [9.769, 9.934, 22.513], [1.869, 1.244, 19.258], [9.77, 2.934, 22.513], [1.931, 8.184, 21.41], [2.076, 0.28, 16.279], [0.564, 4.682, 22.881], [3.044, 6.434, 21.126], [0.609, 2.367, 14.244], [5.765, 6.436, 20.932], [8.623, 1.185, 22.942], [3.372, 4.684, 22.94], [8.293, 6.437, 21.129], [5.698, 1.514, 17.438], [4.284, 9.766, 15.917], [0.172, 0.983, 15.698], [0.564, 8.184, 22.884], [6.49, 8.117, 19.206], [5.764, 9.934, 20.932], [5.872, 10.015, 18.678], [10.43, 0.595, 17.78], [1.153, 6.631, 18.666], [0.518, 2.933, 20.925], [5.812, 1.183, 22.889], [3.046, 2.934, 21.125], [8.624, 8.186, 22.942], [4.518, 2.933, 22.516], [7.077, 1.058, 19.36], [7.182, 1.185, 21.417], [3.371, 1.185, 22.939], [3.944, 9.844, 18.009], [8.283, 6.334, 16.343], [7.183, 4.685, 21.415], [0.822, 7.292, 14.086], [5.638, 6.26, 18.854], [1.748, 10.058, 18.16], [0.515, 9.933, 20.926], [7.032, 4.944, 19.283], [0.516, 6.434, 20.927], [8.625, 4.686, 22.941], [10.131, 7.037, 15.787], [7.18, 8.185, 21.419], [1.934, 4.682, 21.41], [3.048, 3.936, 16.649], [0.22, 2.433, 18.716], [6.523, 1.983, 15.695], [9.978, 1.668, 11.685], [4.515, 9.933, 22.516], [1.873, 8.359, 19.346], [0.016, 5.134, 15.148], [1.781, 4.312, 19.096], [6.817, 7.632, 15.599], [1.932, 1.184, 21.409], [9.769, 6.434, 22.513], [0.648, 8.048, 17.198], [5.813, 4.683, 22.886], [4.643, 4.283, 18.705], [4.516, 6.432, 22.516], [5.768, 2.933, 20.931], [6.621, 2.95, 18.723], [10.269, 5.652, 17.647], [6.924, 3.705, 16.879], [3.371, 8.184, 22.938], [5.415, 8.602, 14.579], [0.564, 1.185, 22.881], [8.202, 4.04, 14.731], [5.567, 6.564, 16.865], [8.817, 3.105, 18.454], [8.978, 4.32, 16.667], [3.043, 9.934, 21.126], [8.292, 9.935, 21.129], [5.812, 8.184, 22.891], [1.471, 3.842, 15.435], [5.19, 0.695, 14.835], [2.934, 8.412, 15.402], [9.594, 1.655, 9.682], [8.507, 1.552, 15.449], [6.369, 3.081, 11.029], [4.561, 5.174, 15.565], [9.661, 8.697, 12.022], [5.395, 8.381, 11.756], [0.594, 5.415, 13.184], [5.631, 1.429, 12.055], [1.33, 2.146, 12.242], [2.881, 5.87, 14.598], [6.28, 9.316, 16.815], [9.003, 2.455, 13.304], [6.318, 5.962, 14.313], [5.892, 10.009, 12.956], [0.294, 2.998, 16.796]]}, "structure_after_r2SCAN": {"cell_angstrom": [10.5, 10.5, 28.0], "elements": "O O O Si O Si Si Si Si O O O Si O O Si O O Si O Si O O Si O Si O Si O Si O O O O O Si O O Si O Si O O O O O O Si O O O O O O O Si O Si Si Si Si O Si O O O O O Si O O O O Hf O Hf Hf O O O O O O O O O Hf Hf O O O Hf O Hf O O O O Hf O Hf O O O Hf O Hf Hf O O O O Hf Hf Hf O Hf Hf O Hf O O O Hf Hf Hf O O O Hf O Hf O O O O O O O O Hf O O O Mg O O Lu O Mg Lu O O Mg O Mg O O Lu O Lu O", "tags": "101001111001011111000011000010001111110101010010000100011110101101010100221221221222211121211122222122112111212212211112111122121221112121111222111111111111111111", "positions_angstrom": [[3.15, 5.964, 18.014], [8.64, 5.703, 7.338], [2.436, 9.876, 8.89], [5.654, 4.928, 6.528], [6.681, 10.021, 8.638], [6.089, 1.004, 8.917], [3.194, 4.307, 18.106], [2.539, 7.264, 14.262], [1.438, 4.701, 8.987], [6.353, 4.644, 7.975], [8.553, 8.902, 7.22], [9.792, 4.221, 12.198], [1.719, 0.686, 8.319], [7.96, 10.238, 13.188], [7.236, 3.8, 12.445], [9.825, 7.93, 10.537], [4.68, 1.001, 9.735], [2.147, 4.056, 12.444], [2.967, 1.622, 5.75], [2.766, 3.223, 5.439], [8.082, 9.222, 8.717], [2.188, 3.916, 7.808], [8.413, 7.905, 9.666], [3.307, 4.526, 11.413], [8.873, 7.211, 5.191], [7.969, 4.474, 8.185], [9.904, 9.843, 5.179], [2.728, 4.519, 6.393], [9.998, 6.334, 10.938], [0.227, 0.651, 5.72], [0.451, 7.987, 6.561], [4.494, 1.259, 5.257], [10.362, 9.988, 14.278], [9.142, 10.221, 9.39], [5.679, 3.383, 14.536], [2.282, 8.328, 9.196], [1.22, 1.638, 9.481], [4.288, 5.773, 11.77], [8.563, 2.838, 5.797], [4.313, 3.262, 11.036], [8.208, 5.837, 5.767], [7.203, 1.941, 9.647], [2.876, 1.287, 7.344], [8.72, 8.031, 14.548], [8.455, 3.114, 7.411], [5.592, 3.574, 5.663], [2.534, 5.028, 10.087], [9.53, 8.482, 6.007], [0.432, 0.506, 7.336], [6.58, 5.996, 5.72], [1.726, 0.815, 5.058], [0.131, 4.01, 9.688], [4.114, 5.325, 6.654], [0.811, 6.047, 8.347], [7.326, 1.817, 5.382], [6.892, 4.343, 13.897], [2.964, 1.044, 11.921], [4.261, 1.551, 11.22], [4.108, 7.423, 11.628], [1.43, 6.865, 7.095], [9.2, 9.23, 13.442], [1.761, 5.754, 5.944], [9.604, 4.801, 10.722], [8.237, 4.509, 9.805], [8.563, 4.352, 5.112], [3.092, 7.8, 12.849], [5.712, 1.647, 7.496], [3.301, 7.74, 10.265], [5.797, 2.002, 5.925], [0.729, 8.242, 9.777], [2.737, 7.598, 7.725], [9.898, 2.016, 5.416], [8.35, 2.72, 21.076], [9.823, 9.719, 22.461], [1.912, 1.027, 19.21], [9.825, 2.719, 22.461], [1.986, 7.969, 21.358], [2.152, 0.112, 16.223], [0.619, 4.467, 22.829], [3.099, 6.219, 21.073], [0.663, 2.235, 14.186], [5.82, 6.221, 20.879], [8.678, 0.97, 22.89], [3.427, 4.469, 22.887], [8.348, 6.222, 21.077], [5.792, 1.321, 17.376], [4.365, 9.62, 15.891], [0.257, 0.848, 15.653], [0.618, 7.97, 22.832], [6.564, 7.91, 19.168], [5.819, 9.72, 20.88], [5.936, 9.812, 18.636], [10.492, 0.408, 17.707], [1.229, 6.441, 18.606], [0.573, 2.718, 20.873], [5.867, 0.969, 22.836], [3.101, 2.72, 21.073], [8.679, 7.972, 22.89], [4.573, 2.718, 22.463], [7.144, 0.844, 19.313], [7.236, 0.971, 21.365], [3.426, 0.97, 22.886], [4.007, 9.687, 17.982], [8.337, 6.164, 16.293], [7.238, 4.47, 21.363], [0.906, 7.167, 14.093], [5.716, 6.058, 18.802], [1.811, 9.849, 18.093], [0.57, 9.718, 20.874], [7.104, 4.739, 19.234], [0.571, 6.22, 20.874], [8.68, 4.472, 22.889], [10.184, 6.874, 15.761], [7.234, 7.971, 21.366], [1.988, 4.468, 21.358], [3.11, 3.722, 16.599], [0.279, 2.23, 18.657], [6.589, 1.83, 15.637], [9.993, 1.597, 11.636], [4.57, 9.719, 22.464], [1.962, 8.151, 19.295], [0.067, 4.982, 15.106], [1.852, 4.105, 19.051], [6.874, 7.472, 15.538], [1.987, 0.97, 21.357], [9.824, 6.22, 22.461], [0.707, 7.879, 17.172], [5.868, 4.469, 22.834], [4.711, 4.08, 18.652], [4.571, 6.218, 22.464], [5.822, 2.719, 20.879], [6.709, 2.743, 18.666], [10.338, 5.475, 17.589], [6.967, 3.536, 16.828], [3.426, 7.969, 22.885], [5.492, 8.471, 14.521], [0.618, 0.97, 22.829], [8.248, 3.923, 14.686], [5.646, 6.401, 16.827], [8.877, 2.902, 18.388], [9.032, 4.153, 16.616], [3.098, 9.72, 21.074], [8.347, 9.72, 21.077], [5.866, 7.969, 22.838], [1.535, 3.69, 15.373], [5.237, 0.554, 14.79], [3.045, 8.2, 15.466], [9.588, 1.659, 9.641], [8.582, 1.446, 15.424], [6.367, 3.045, 10.997], [4.619, 5.004, 15.564], [9.683, 8.621, 12.009], [5.433, 8.29, 11.679], [0.646, 5.304, 13.16], [5.66, 1.358, 12.024], [1.362, 2.034, 12.167], [2.946, 5.707, 14.576], [6.343, 9.124, 16.783], [9.074, 2.344, 13.282], [6.35, 5.824, 14.27], [5.913, 9.913, 12.911], [0.375, 2.83, 16.751]]}, "run_times": ["melt and quench of 2 cells with the learned potential PET-MAD, 64 runs (162 atoms): 2,270 to 4,951 s each on 4 vCPUs (AMD EPYC, Intel Xeon).", "r²SCAN relaxation, 128 runs (162 atoms): 87 to 965 s each on 16 vCPUs (AMD EPYC, Intel Xeon).", "HSE06 single point, 4 runs (162 atoms): 624 to 1,263 s each on 16 vCPUs (AMD EPYC, Intel Xeon)."]}